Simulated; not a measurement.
{"formula": "Y4N2S", "space_group": "C2/m", "property": "Bader charges", "method": {"name": "r²SCAN, with Bader's analysis of the density", "program": "our DFT code", "known_error": "In our tests on over 100 crystals, our DFT code's and VASP's mean charges of an element differed by 0.01 e in the median, and by about 0.3 e at most, in perchlorates, where our DFT code's match a calculation with all the electrons."}, "notes": ["Sites are numbered by element in the order of the structure's list, and are given only where an element's atoms differ by 0.05 e or more.", "A Bader charge is not an oxidation state: in a salt it's usually smaller, and in an alloy it also counts how the atoms share the space.", "Our own script averages the atoms' charges, and gives any maximum of the density on a bond between two like atoms of a non-metal or metalloid to those atoms.", "Electrons between the atoms, as in an electride, count as an atom's unless the density has a maximum there."], "structure": {"cell": {"a": 13.818, "b": 3.564, "c": 6.138, "beta": 115.82}, "sites": [["Y", "4i", 0.1431, 0, 0.8062], ["Y", "4i", 0.3573, 0, 0.6839], ["N", "4i", 0.2569, 0, 0.2512], ["S", "2a", 0, 0, 0]], "relaxed_in": "r²SCAN", "starting_structure": "a calculated one from the Alexandria database"}, "values": {"mean_charges_e": {"Y": 1.53, "N": -2.08, "S": -1.72}, "charges_of_unlike_sites_e": {"Y1": 1.48, "Y2": 1.58}, "mean_basin_volumes_Å3": {"Y": 18.0, "N": 17.1, "S": 26.5}, "electrons_outside_the_atoms_per_formula_unit": null}, "ground_state": {"method": "r²SCAN", "program": "our DFT code", "energy_above_hull_meV_per_atom": 117, "magnetic_order": "antiferromagnetic"}, "notes_on_the_results": {"notes": ["The density has maxima away from the nuclei, whose electrons belong to no atom.", "Some maxima of the density away from the nuclei are so faint that a small change of the density could remove them, so we give no value for the electrons outside the atoms. Summed over a formula unit's atoms, the charges equal the number of those electrons, so the mean charges share that doubt.", "The basins leave out 3% of the cell, where the density is under 0.001 electrons per bohr³ or belongs to no atom.", "The remaining notes are on the crystal's structure and ground state.", "Each spin is spread over several atoms or lies between them. The spin density's absolute value adds up to 0.95 μB per formula unit, and the moments within atomic spheres, without their signs, to 0.23. The state that counts as parallel spins has a net moment of 0.70 μB per formula unit. DFT often gives a metal weak moments that the real one lacks, so this one's may not be real."]}, "run_times": {"this_property": ["Our DFT code, r²SCAN single point with Bader charges (14 atoms, 384 k-points, spin-polarised): 11 min on 4 vCPUs (Intel Xeon)."]}}